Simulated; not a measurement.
{"formula": "Co5GaAl2B2", "space_group": "P4/mbm", "property": "orbital make-up of the electronic states", "method": {"name": "r²SCAN, with Löwdin's projections of the states", "program": "our DFT code", "known_error": "In our tests on 61 crystals, our DFT code and VASP agreed within 0.05 eV on a centre and 1 point on a share nine times in ten, but another choice of orbitals often changes a share by 10 to 60% of itself, and typically moves a centre by 0.1 eV, or by 0.3 for an early metal's d and 0.7 for a metal's p."}, "notes": ["Our DFT code projects the states on free atoms' orbitals, made orthogonal by Löwdin's method, and our own script averages over energy, so counts and shares are approximate.", "A shell's centre is the mean energy of the middle 80% of its filled states, over all its element's atoms, and its marks are the means around their 10% and 90% points. Its count includes its share of the bonds, so a formally empty shell has one too.", "Energies are from the Fermi level, and states are counted down to −12 eV, or −17 for Ga 4s, Ga 4p, Al 3p and B 2p. A shell may have gaps between its marks, so its centre is a mean and needn't be a level. Weight in a distant band can pull a mark far out, and the centre too.", "Densities of states are of both spins, and are converged to about 5%, except beside narrow peaks and in dips. Those at the Fermi level are averaged over about 0.1 eV, so beside a steep edge they take in its tail.", "The rest of the states lies in shells that aren't named, such as most elements' outer s, or in no orbital, as between the atoms. Most metals' empty p shells aren't projected on, so their neighbours' counts and shares take in part of that weight.", "The remaining notes are on the crystal's structure and ground state.", "r²SCAN puts the magnetic metals Cr, Fe and Co too low in energy beside many of their compounds, so one that has been made can seem unstable, most of all where that element is among its competing phases."], "caution": "The crystal's structure or ground state is in some doubt; see the notes after the results.", "structure": {"cell": {"a": 8.484, "c": 2.789}, "sites": [["Co", "2c", 0, 0.5, 0.5], ["Co", "8j", 0.0721, 0.2172, 0.5], ["Ga", "2a", 0, 0, 0], ["Al", "4g", 0.175, 0.675, 0], ["B", "4g", 0.3762, 0.8762, 0]], "relaxed_in": "r²SCAN", "starting_structure": "a calculated one from the Alexandria database"}, "values": {"filled_shells": {"Co 3d": {"electrons_per_atom": 8.0, "centre_eV": -2.27, "lower_mark_eV": -4.9, "upper_mark_eV": -0.9}, "Ga 4s": {"electrons_per_atom": 1.1, "centre_eV": -7.93, "lower_mark_eV": -10.6, "upper_mark_eV": -5.0}, "Ga 4p": {"electrons_per_atom": 2.5, "centre_eV": -4.42, "lower_mark_eV": -8.8, "upper_mark_eV": -1.5}, "Al 3p": {"electrons_per_atom": 2.2, "centre_eV": -5.03, "lower_mark_eV": -10.0, "upper_mark_eV": -1.7}, "B 2p": {"electrons_per_atom": 2.7, "centre_eV": -5.1, "lower_mark_eV": -8.3, "upper_mark_eV": -2.1}}, "states_at_the_fermi_level_per_eV_per_atom": 0.15, "mean_states_per_eV_per_atom_in_ranges_from_the_fermi_level": {"−1.5 to 0 eV": 0.97, "−0.3 to 0 eV": 0.22, "0 to 0.3 eV": 0.25, "0 to 1.5 eV": 0.43}, "shares_at_the_fermi_level_percent": {"Co 3d": 75, "Al 3p": 7, "B 2p": 7, "Ga 4p": 3, "the rest": 8}, "states_at_the_fermi_level_per_eV_per_atom_of_its_element": {"Co 3d": 0.23, "Ga 4s": 0.002, "Ga 4p": 0.053, "Al 3p": 0.053, "B 2p": 0.052}}, "ground_state": {"method": "r²SCAN", "program": "our DFT code", "energy_above_hull_meV_per_atom": 18, "magnetic_order": "antiferromagnetic"}, "notes_on_the_results": {"notes": ["Within 1.5 eV of the Fermi level the density of states, per eV and atom and averaged over about 0.1 eV, is highest (2.03) at −1.45 eV. It stays above half of that from −2.12 to −0.83 eV, which reaches beyond those 1.5 eV. Within 1.5 eV of the Fermi level it is lowest (0.15) at +0.05 eV.", "The remaining notes are on the crystal's structure and ground state.", "DFT often gives a metal weak moments that the real one lacks, so this one's may not be real."]}, "run_times": {"this_property": ["Our DFT code, r²SCAN single point with density of states (20 atoms, 325 k-points, 1,472-point k-mesh for the density of states, spin-polarised): 2.3 min on 16 vCPUs (AMD EPYC)."]}}